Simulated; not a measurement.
{"material": "amorphous C₇₉B₁₂H₉ at 2.801 g/cm³", "nominal_atomic_percent": {"B": 12.0, "C": 79.0, "H": 9.0}, "how_its_cells_were_made": "Learned potentials (NEPs) cooled 6 melts of about 105 atoms (starting temperature 4000 K) at 8.8 to 140 K/ps, at the stated density. Of several coolings of each, the amorphous one of lowest energy was annealed by the learned potential PET-MAD. The amorphous ones were 6 from NEP89. VASP, in r²SCAN+rVV10 without spin, then relaxed each glass's atoms at 0 K. Springs hindered gas molecules from forming while it was hot. The density is an input. So fast a quench leaves far more dangling bonds than a real film has, and the composition may really crystallise or unmix.", "cell": "Number 2 of 6. One cell's values scatter about the glass's.", "atoms_in_the_cell": {"B": 12, "C": 83, "H": 10}, "structure": {"method": "A learned potential's quench, last relaxed in r²SCAN+rVV10 by our DFT code.", "cubic_cell_side_angstrom": 8.767, "positions_angstrom": {"B": [[4.12, 6.09, 5.14], [7.9, 0.12, 5.66], [5.07, 6.55, 8.2], [2.87, 4.65, 6.06], [2.2, 0.45, 8.64], [1.42, 6.85, 8.27], [5.13, 4.62, 1.87], [7.91, 4.88, 5.24], [3.53, 0.72, 1.44], [5.28, 2.46, 2.22], [3.92, 1.49, 7.38], [1.21, 4.58, 6.36]], "C": [[3.9, 3.65, 4.18], [2.62, 0.99, 2.64], [3.3, 0.04, 7.57], [8.67, 0.06, 0.34], [5.04, 8.14, 5.64], [5.13, 8.08, 1.78], [2.86, 7.18, 1.8], [6.13, 7.13, 6.0], [0.24, 3.72, 5.19], [1.47, 7.27, 6.75], [3.2, 5.91, 1.76], [0.35, 1.09, 5.5], [6.66, 1.04, 5.8], [4.68, 1.64, 1.0], [6.28, 8.63, 1.01], [1.44, 7.68, 1.87], [8.47, 6.12, 8.71], [6.41, 4.73, 4.97], [1.12, 6.11, 4.38], [5.26, 7.66, 3.11], [2.98, 1.5, 4.94], [5.04, 5.3, 7.12], [3.05, 3.42, 0.4], [7.62, 7.08, 4.0], [3.38, 5.01, 4.54], [6.84, 6.21, 1.87], [7.86, 2.35, 8.34], [2.22, 2.46, 2.75], [4.3, 8.18, 4.12], [3.82, 8.03, 1.07], [1.87, 3.03, 8.27], [7.27, 4.6, 7.73], [0.2, 1.33, 2.68], [5.32, 0.74, 5.83], [7.52, 7.37, 5.44], [5.89, 1.03, 0.45], [3.54, 4.66, 8.64], [0.79, 2.58, 2.44], [1.3, 0.2, 2.8], [7.47, 3.71, 2.18], [6.47, 7.07, 7.51], [4.22, 2.51, 8.63], [2.58, 2.8, 4.24], [0.88, 4.12, 7.9], [8.03, 6.76, 1.22], [7.63, 8.17, 0.91], [0.88, 5.33, 0.09], [2.95, 3.51, 1.97], [0.12, 3.79, 2.09], [7.07, 2.34, 5.58], [0.97, 6.14, 5.88], [6.82, 2.46, 2.54], [1.23, 8.12, 0.42], [0.93, 5.06, 1.67], [3.7, 7.57, 5.42], [7.64, 6.05, 7.49], [6.1, 3.33, 5.3], [4.31, 3.58, 2.65], [7.58, 1.34, 2.83], [6.56, 7.0, 3.15], [0.12, 6.53, 3.57], [2.55, 8.27, 6.28], [8.51, 2.38, 5.46], [6.52, 2.1, 8.51], [4.35, 5.48, 0.77], [5.51, 5.76, 5.72], [2.28, 4.87, 2.31], [1.87, 0.84, 5.73], [3.62, 0.75, 3.78], [2.06, 5.07, 3.87], [5.56, 3.08, 8.25], [8.25, 6.16, 6.07], [1.58, 3.82, 4.71], [3.9, 7.65, 8.35], [5.93, 4.29, 7.71], [4.23, 1.79, 5.83], [4.77, 3.01, 5.24], [6.61, 4.79, 2.02], [8.24, 3.65, 7.98], [1.4, 1.72, 8.62], [0.44, 6.51, 2.13], [0.08, 1.39, 8.66], [3.69, 4.82, 7.26]], "H": [[6.05, 6.48, 1.18], [6.88, 8.03, 7.75], [0.6, 7.96, 6.79], [1.91, 1.44, 6.64], [4.5, 1.38, 3.52], [3.04, 6.91, 8.27], [2.44, 2.89, 7.33], [6.21, 4.84, 3.9], [7.07, 0.46, 3.16], [1.25, 8.57, 3.81]]}}, "density": {"method": "It's an input.", "g_per_cm3": 2.8}, "pressure": {"method": "The static pressure at that density, in r²SCAN+rVV10 by our DFT code.", "known_error": "It was within 1.5 GPa of VASP's in 19 films. It depends on the quench, and isn't a prediction of a deposited film's stress.", "caution": "Some of these results are doubtful; see the notes after them.", "gpa": 14.0, "notes_on_the_results": {"caution": ["At this density the quenched network is strongly compressed, so the values below aren't those of a film that is free of stress."]}}, "thermal_conductivity": {"method": "Calculated by the harmonic theory of Allen and Feldman, in r²SCAN+rVV10 without spin, by our plane-wave PAW DFT code. That relaxed the cell's atoms again at its volume, to 0.003 eV/Å, and found its force constants by perturbation theory, at 500 eV and the k-point (¼, ¼, ¼). They were interpolated to 4×4×4 wavevectors. The long-ranged forces of the Born charges are left out in this cell, where the filled and empty levels at that k-point, which may be a defect's, lie within 0.5 eV, and the levels there are smeared by 0.05 eV. A mode's diffusivity sums its couplings to the others by the heat flux, and we gave that sum's delta function a Gaussian's standard deviation of 2.9 meV, which is four spacings of the lower half of the modes. The modes have Bose–Einstein statistics, and the structure is frozen at every temperature. Anharmonicity, the long free paths of sound waves, any electrons' heat and a film's interfaces are left out.", "known_error": "It failed its check, and can read far too low. For 17 films of silicon nitride, silicon and carbon at room temperature, it gave a median 0.7 of the measured value, and 0.4 to 1.0 for eight in ten. It told them apart no better than one constant does. Hydrogenated silicon came out at a third of the measured value, and a bulk diamond-like carbon at under a tenth. Three carbon films read 0.8 to 1.5 at room temperature, and 0.4 to 0.9 at 100 K.", "cautions": ["Some of these results are doubtful; see the notes after them."], "at_300_k_w_per_m_k": 2.15, "along_x_y_and_z_at_300_k_w_per_m_k": [2.64, 2.31, 1.5], "by_temperature_w_per_m_k": {"100 K": 0.493, "150 K": 0.937, "200 K": 1.39, "250 K": 1.8, "300 K": 2.15, "400 K": 2.68, "500 K": 3.04, "600 K": 3.27}, "notes_on_the_results": {"cautions": ["In this cell, halving or doubling the Gaussian changes the value at 300 K by 13%.", "In this cell, halving or doubling the Gaussian changes the value at 100 K by 40%."]}}, "run_times": ["r²SCAN+rVV10 relaxation, perturbation theory and Allen–Feldman sums in our DFT code (105 atoms): 225 s on 16 vCPUs (AMD EPYC)."]}